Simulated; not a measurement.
{"formula": "CrSiF6", "space_group": "P-1", "property": "infrared spectrum", "method": {"name": "r²SCAN+U (U = 1 eV on Cr), from the harmonic vibrations at Γ and the Born charges, with those charges from Berry phases, and with the electronic permittivity in HSE06", "program": "dft", "known_error": "In our tests of r²SCAN on 200 measured infrared and Raman lines of 41 crystals, half of the frequencies were within 1.6% and nine in ten within 7%, soft ones worst, but no intensity was compared with a measurement; none of those tests was on a magnet."}, "notes": ["In our tests HSE06's electronic permittivity was 5% below the measured one in MnO, and 7 to 25% below PBEsol+U's in four oxides.", "By symmetry, the optical modes are 9Ag, seen in Raman spectra alone; and 12Au, seen in infrared spectra alone.", "Only a few kinds of bond are examined in naming a mode's motion, so it may also stretch others.", "The lines are at their harmonic, transverse frequencies. Stability away from Γ wasn't calculated. Intensities are areas, averaged over directions and for a mole of the formula as it's written. A relative one has the largest as 100, and is null where symmetry forbids the line. Only the main shares of the kinetic energy are given.", "The remaining notes are on the crystal's structure and ground state.", "In our tests on five chlorides and bromides, the gap in r²SCAN with a U was up to 1.5 eV too narrow. We have tested no fluoride, whose gap may be several eV too narrow.", "r²SCAN+U can choose the wrong magnetic order, or give one to a crystal that really has none."], "caution": "Some of these results are doubtful; see the notes after them.", "values": {"infrared_active_lines": 12, "strongest_line_cm-1": 654, "its_intensity_km_per_mol": 779, "total_intensity_km_per_mol": 2929, "highest_polar_longitudinal_frequency_cm-1": 902, "lines": [{"frequency_cm-1": 104, "symmetry": "Ag", "relative_intensity": null, "raman_active": true, "kinetic_energy": "F 100%", "motion": "turns SiF₆ groups"}, {"frequency_cm-1": 133, "symmetry": "Ag", "relative_intensity": null, "raman_active": true, "kinetic_energy": "F 100%", "motion": "turns SiF₆ groups"}, {"frequency_cm-1": 168, "symmetry": "Au", "relative_intensity": 18, "raman_active": false, "kinetic_energy": "Cr 71%, F 26%", "motion": "stretches Cr–F"}, {"frequency_cm-1": 191, "symmetry": "Ag", "relative_intensity": null, "raman_active": true, "kinetic_energy": "F 100%", "motion": "turns SiF₆ groups"}, {"frequency_cm-1": 220, "symmetry": "Au", "relative_intensity": 8, "raman_active": false, "kinetic_energy": "F 72%, Cr 27%", "motion": "bends SiF₆ groups"}, {"frequency_cm-1": 244, "symmetry": "Au", "relative_intensity": 10, "raman_active": false, "kinetic_energy": "F 65%, Cr 34%"}, {"frequency_cm-1": 255, "symmetry": "Au", "relative_intensity": 1, "raman_active": false, "kinetic_energy": "F 97%", "motion": "bends SiF₆ groups"}, {"frequency_cm-1": 305, "symmetry": "Au", "relative_intensity": 15, "raman_active": false, "kinetic_energy": "F 58%, Cr 36%"}, {"frequency_cm-1": 343, "symmetry": "Au", "relative_intensity": 20, "raman_active": false, "kinetic_energy": "F 76%, Cr 21%", "motion": "bends SiF₆ groups"}, {"frequency_cm-1": 382, "symmetry": "Ag", "relative_intensity": null, "raman_active": true, "kinetic_energy": "F 100%", "motion": "bends SiF₆ groups"}, {"frequency_cm-1": 397, "symmetry": "Ag", "relative_intensity": null, "raman_active": true, "kinetic_energy": "F 100%", "motion": "bends SiF₆ groups"}, {"frequency_cm-1": 411, "symmetry": "Ag", "relative_intensity": null, "raman_active": true, "kinetic_energy": "F 100%", "motion": "bends SiF₆ groups"}, {"frequency_cm-1": 438, "symmetry": "Ag", "relative_intensity": null, "raman_active": true, "kinetic_energy": "F 100%", "motion": "stretches Si–F antisymmetrically"}, {"frequency_cm-1": 458, "symmetry": "Au", "relative_intensity": 9, "raman_active": false, "kinetic_energy": "F 75%, Si 24%", "motion": "bends SiF₆ groups"}, {"frequency_cm-1": 507, "symmetry": "Ag", "relative_intensity": null, "raman_active": true, "kinetic_energy": "F 100%", "motion": "stretches Si–F antisymmetrically"}, {"frequency_cm-1": 514, "symmetry": "Au", "relative_intensity": 6, "raman_active": false, "kinetic_energy": "F 55%, Si 32%", "motion": "bends SiF₆ groups"}, {"frequency_cm-1": 526, "symmetry": "Au", "relative_intensity": 13, "raman_active": false, "kinetic_energy": "F 54%, Si 33%", "motion": "bends SiF₆ groups"}, {"frequency_cm-1": 650, "symmetry": "Au", "relative_intensity": 94, "raman_active": false, "kinetic_energy": "F 55%, Si 45%", "motion": "stretches Si–F antisymmetrically"}, {"frequency_cm-1": 654, "symmetry": "Au", "relative_intensity": 100, "raman_active": false, "kinetic_energy": "Si 50%, F 50%", "motion": "stretches Si–F antisymmetrically"}, {"frequency_cm-1": 699, "symmetry": "Ag", "relative_intensity": null, "raman_active": true, "kinetic_energy": "F 100%", "motion": "stretches Si–F symmetrically"}, {"frequency_cm-1": 793, "symmetry": "Au", "relative_intensity": 81, "raman_active": false, "kinetic_energy": "Si 59%, F 41%", "motion": "stretches Si–F antisymmetrically"}]}, "structure": {"cell": {"a": 4.834, "b": 5.013, "c": 5.143, "alpha": 63.45, "beta": 89.63, "gamma": 61.05}, "sites": [["Cr", "1a", 0, 0, 0], ["Si", "1f", 0.5, 0, 0.5], ["F", "2i", 0.1585, 0.1215, 0.2668], ["F", "2i", 0.2664, 0.1283, 0.7222], ["F", "2i", 0.4265, 0.4043, 0.2934]], "relaxed_in": "r²SCAN+U (U = 1 eV on Cr)", "starting_structure": "a calculated one from the Alexandria database"}, "ground_state": {"method": "r²SCAN+U", "program": "dft", "energy_above_hull_meV_per_atom": 0, "magnetic_order": "ferromagnetic", "kind_of_order_is_decided_in_this_method": false}, "notes_on_the_results": {"notes": ["The second strongest line, at 650 cm⁻¹, is 94% as strong as the strongest, so a small error could make them change places.", "The Born charges, as means over directions and each element's atoms, are 2.29 for Cr, 3.76 for Si and −1.01 for F. A line's dipole needn't follow from the mean Born charges, since their principal values run from −1.76 to −0.62 for F.", "The remaining notes are on the crystal's structure and ground state.", "The lowest calculated mixture of competing phases rests on the fitted energy of Cr, with which that metal's compounds are usually off by 0.1 eV for each of its atoms, and seldom by over 0.3. Alloys and other metal-rich compounds of Cr are left out in r²SCAN+U, and one of them might lower the mixture.", "The magnetic order is undecided, since the lowest states are too close to rank with confidence.", "The gap depends on the order: in r²SCAN+U and on the same k-points, another state, with opposed spins and no net moment, has a gap that is 0.07 eV wider."]}, "run_times": {"this_property": ["r²SCAN+U finite-difference Γ-point phonons with their ground state (8 atoms, 180 k-points, spin-polarised): 57 s on 16 vCPUs (AMD EPYC).", "r²SCAN+U single point with Berry-phase polarisation, 25 runs (8 atoms, 6×6×6 k-mesh, spin-polarised): 5 to 30 s each on 16 vCPUs, summing to 5.4 min.", "HSE06 single point (8 atoms, 48 k-points, spin-polarised): 42 s on 16 vCPUs (Intel Xeon).", "HSE06 DFPT permittivity and Born charges with their ground state (8 atoms, 48 k-points, further k-points of its own for the field's response, spin-polarised): 3.3 min on 16 vCPUs (Intel Xeon).", "Together these used 2.8 vCPU-hours."]}}